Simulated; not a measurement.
{"formula": "TaW", "space_group": "Pm-3m", "property": "surface energy and work function", "of": {"face": "(1 0 0)", "termination": "half a plane of Ta, with W at 1.61 Å beneath it as cut"}, "method": {"name": "r²SCAN on a slab", "program": "dft", "known_error": "In our r²SCAN tests, work functions were 0.2 eV too low on average and up to 0.7 (37 faces of 16 crystals), and five elements' mean surface energies within 21% of measurement; compounds' are untested."}, "notes": ["The surface stress is rough: in our test on one face of a metal, it went from 0.8 to 1.9 N/m with the mesh and the thickness.", "The cut leaves half of one plane on each side, and a face that ends in a whole plane can have very different values.", "The cut breaks 38.4 Ta–W (2.79 Å), 19.2 Ta–Ta (3.23 Å) and 9.6 W–W (3.23 Å) bonds per nm², for the two new faces together.", "The slab is bare and stoichiometric. A learned potential (PET-OMat) chose its cut and starting positions, from which r²SCAN relaxed it. A reconstruction may have been missed, and no other thickness was tried.", "The values leave out spin–orbit coupling."], "structure": {"cell": {"a": 3.227}, "sites": [["Ta", "1a", 0, 0, 0], ["W", "1b", 0.5, 0.5, 0.5]], "relaxed_in": "r²SCAN", "starting_structure": "a calculated one from the Open Quantum Materials Database", "slab": {"atoms": 20, "thickness_A": 16.1, "surface_cell": {"a": 3.23, "b": 6.45, "gamma": 90.0}}}, "values": {"surface_energy_J_per_m2": 3.86, "work_function_eV": 3.6, "tensile_surface_stress_averaged_over_directions_N_per_m": 2.7, "outer_atoms_move_out_from_slab_middle_A": {"Ta": -0.25}}, "ground_state": {"method": "r²SCAN", "program": "dft", "energy_above_hull_meV_per_atom": 9, "magnetic_order": "none"}, "notes_on_the_results": {"notes": ["Another cut of this face gives 3.81 J/m², as the mean of its two sides.", "The remaining notes are on the crystal's structure and ground state.", "The crystal lies 9 meV per atom above another structure of this formula, one from OQMD in space group Imma."]}, "run_times": {"this_property": ["The learned potential PET-OMat, first guess at the structure, which DFT may not use (2 atoms): 10 s on 4 vCPUs (AMD EPYC).", "The learned potential PET-OMat, screening and relaxations of candidate slabs, 3 runs (at most 112 atoms): from 26 s (1 face) to 49 s (7 faces) on 16 vCPUs (AMD EPYC), summing to 1.7 min.", "r²SCAN relaxation in a fixed cell, 5 runs (cell with vacuum): from 15 s (10 atoms, 144 k-points, 5 steps) to 34 s (32 atoms, 40 k-points, 5 steps) on 16 vCPUs (AMD EPYC), summing to 1.9 min.", "r²SCAN single point, 3 runs (cell with vacuum): from 19 s (14 atoms, 204 k-points) to 43 s (32 atoms, 84 k-points) on 16 vCPUs (AMD EPYC), summing to 90 s.", "r²SCAN single point, 7 runs: from 12 s (2 atoms, 6,069 k-points) to 49 s (4 atoms, 2,940 k-points) on 4 vCPUs (AMD EPYC), summing to 3.5 min.", "Together these used 96 vCPU-minutes.", "These runs were for 5 cuts of its faces together."]}}